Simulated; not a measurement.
{"formula": "NdBr3", "space_group": "Cmcm", "property": "lattice thermal conductivity", "of": {"temperature_K": 300}, "method": {"name": "the phonons' Boltzmann equation with three-phonon, four-phonon and isotope scattering, and wave-like tunnelling between branches, on forces from r²SCAN+rVV10", "program": "Our DFT code, phono3py 4.13 and FourPhonon 1.3, with our own scripts for the force constants", "known_error": "In our test of r²SCAN+rVV10 near 300 K on 14 crystals of layers or chains, and none of molecules, it was typically a factor of 1.4 from the measured value, and mostly too high."}, "notes": ["The conductivity is a mean over directions, for the perfect lattice as it is at 0 K, whether or not that survives to this temperature.", "The force constants were fitted to the forces in 140 randomly displaced supercells, with Born charges found by perturbation theory in our DFT code with r²SCAN.", "Across weak bonds the value is the least sure: in three layered crystals, other random supercells moved it by 11 to 24%, and the ratio of the best direction to the worst by up to 37%.", "The strongest bonds set the cubic forces' share, which says little of a loosely held atom.", "The carriers' medians are weighted by the heat that each mode carries, and that of the free path needn't be the product of the other two. These medians follow whichever modes still carry the heat, so more scattering can raise them.", "The carriers' speed along a direction is only its part that way, and the figures that name no direction are of the mean.", "Branches are counted from the lowest at each wavevector.", "The phonons' mesh has 1,190 wavevectors, and a listed mode's share of the heat is that of all its equivalent wavevectors together. The modes nearest Γ also stand for the longer waves that the mesh misses, so their shares, and those of the lowest frequencies, depend on the mesh.", "Tunnelling between branches is in the conductivity, and is left out of the shares of the heat and of the medians.", "The 4f levels of Nd, which scatter phonons and hold heat in a real crystal, are left out.", "An element's sites are numbered in the order in which the structure lists them.", "Wavevectors q are in the reciprocal axes of the conventional cell. After ≡ comes the shortest equivalent one.", "Our tests of these vibrations against measurement had no crystal with a partly filled 4f shell in the core.", "The remaining notes are on the crystal's structure and ground state.", "Nd is calculated as trivalent, with its 4f electrons held in the core, so their moment and levels are left out. Its PAW file is pslibrary's, regenerated with an added f projector that was set by agreement with VASP.", "The gap in r²SCAN+rVV10 is usually too narrow, but the 4f levels that are left out, above all Pr's and Tb's, can really lie inside a wide gap, and make the real one narrower still."], "values": {"conductivity_W_per_m_K": 2.1, "conductivity_by_axis_W_per_m_K": {"a": 3.1, "b": 0.67, "c": 2.4}, "isotopically_pure_conductivity_W_per_m_K": 2.1, "conductivity_in_100_nm_grains_W_per_m_K": 1.6, "conductivity_by_axis_within_one_100_nm_grain_W_per_m_K": {"a": 2.3, "b": 0.43, "c": 2.1}, "frequency_below_which_heat_is_carried_in_100_nm_grains_cm-1": {"50%": 50, "90%": 124}, "percent_of_heat_by_the_lowest_three_branches_in_100_nm_grains": 55, "lattice_thermal_diffusivity_mm2_per_s": 1.5, "isochoric_heat_capacity_MJ_per_m3_K": 1.35, "heat_carriers": {"median_free_path_nm": 12, "median_speed_km_per_s": 1.6, "median_lifetime_ps": 7.8, "percent_of_heat_capacity_that_carries_half_the_heat": 3.3}, "heat_carriers_along_the_best_direction": {"median_speed_km_per_s": 1.6, "median_lifetime_ps": 8.1, "percent_of_heat_capacity_that_carries_half_the_heat": 1.7}, "heat_carriers_along_the_worst_direction": {"median_speed_km_per_s": 1.1, "median_lifetime_ps": 27, "percent_of_heat_capacity_that_carries_half_the_heat": 0.21}, "frequency_below_which_heat_is_carried_cm-1": {"50%": 41, "90%": 113}, "percent_of_heat_by_frequency_cm-1": {"0 to 20": 20, "20 to 40": 30, "40 to 60": 19, "60 to 80": 12, "80 to 100": 7, "100 to 120": 3, "120 to 140": 3, "140 to 160": 4, "over 160": 2}, "percent_of_heat_by_branch": {"1": 20, "2": 17, "3": 25, "4": 8, "5": 7, "6": 4, "7 to 24": 18}, "modes_that_carry_the_most_heat": [{"branch": 3, "at": "q = (1/17, 0, 0)", "equivalent_wavevectors": 2, "frequency_cm-1": 18, "speed_km_per_s": 3.6, "lifetime_ps": 97, "percent_of_heat": 3.3}, {"branch": 3, "at": "q = (1/17, 1/5, 0)", "equivalent_wavevectors": 4, "frequency_cm-1": 21, "speed_km_per_s": 3.2, "lifetime_ps": 40, "percent_of_heat": 1.9}, {"branch": 3, "at": "q = (0, 1/5, 0)", "equivalent_wavevectors": 2, "frequency_cm-1": 11, "speed_km_per_s": 2.1, "lifetime_ps": 130, "percent_of_heat": 1.7}, {"branch": 3, "at": "q = (1/17, 1/5, 1/7)", "equivalent_wavevectors": 8, "frequency_cm-1": 28, "speed_km_per_s": 3.4, "lifetime_ps": 16, "percent_of_heat": 1.6}, {"branch": 1, "at": "q = (1/17, 1/5, 0)", "equivalent_wavevectors": 4, "frequency_cm-1": 10, "speed_km_per_s": 1.4, "lifetime_ps": 120, "percent_of_heat": 1.1}, {"branch": 2, "at": "q = (1/17, 0, 0)", "equivalent_wavevectors": 2, "frequency_cm-1": 11, "speed_km_per_s": 2.2, "lifetime_ps": 87, "percent_of_heat": 1.1}, {"branch": 3, "at": "q = (1/17, 0, 1/7)", "equivalent_wavevectors": 4, "frequency_cm-1": 26, "speed_km_per_s": 3.6, "lifetime_ps": 16, "percent_of_heat": 1.0}, {"branch": 3, "at": "q = (2/17, 1/5, 1/7)", "equivalent_wavevectors": 8, "frequency_cm-1": 41, "speed_km_per_s": 3.3, "lifetime_ps": 12, "percent_of_heat": 1.0}], "heat_capacity_weighted_anharmonic_linewidth_percent_of_frequency": 2.3, "cubic_forces_at_classical_thermal_displacements_percent_of_harmonic": 18, "four_phonon_percent_of_heat_carrying_phonons_scattering": 8, "tunnelling_percent_of_conductivity": 5}, "structure": {"cell": {"a": 4.113, "b": 12.658, "c": 9.165}, "sites": [["Nd", "4c", 0, 0.2433, 0.25], ["Br", "4c", 0, 0.5801, 0.25], ["Br", "8f", 0, 0.1447, 0.5648]], "relaxed_in": "r²SCAN+rVV10", "starting_structure": "a calculated one from the Materials Project"}, "ground_state": {"method": "r²SCAN+rVV10", "program": "our DFT code", "energy_above_hull_meV_per_atom": 0, "magnetic_order_without_4f_moments": "none"}, "notes_on_the_results": {"notes": ["The conductivity would be 8% higher without four-phonon scattering, and 2% lower in the relaxation-time approximation.", "Our own correction for the longest sound waves, which phono3py's mesh samples poorly, gives 8% of the conductivity.", "The grains' walls are taken to scatter every phonon. The conductivity in grains includes 0.11 W/(m K) of tunnelling, which was calculated again with the walls' scattering added to the modes' widths. The values by axis within one grain include tunnelling.", "Tunnelling isn't calculated again for the mean values without four-phonon scattering and with one isotope of each element, but is held at 0.11 W/(m K).", "By the fitted force constants, the lowest optical mode at Γ is 55 cm⁻¹, moving the atoms mostly along b, with 58% of its kinetic energy on Nd and 42% on Br (29% on Br1 and 13% on Br2); and the lowest mode of the waves that double the cell, at the zone-boundary point q = (1, 0, 0) ≡ (0, 1, 0), is 21 cm⁻¹, moving the atoms mostly along c, with 59% of its kinetic energy on Br (39% on Br2 and 21% on Br1) and 41% on Nd. Under 40 cm⁻¹ the fit can be off by tens of cm⁻¹, and can hide a weak instability. A mode can be low because its atoms are heavy, so these shares needn't show which atom is held most loosely.", "A separate calculation of its harmonic spectrum, by frozen waves, found no imaginary mode at its own wavevectors."]}, "run_times": {"this_property": ["Drawing of randomly displaced supercells: 1 s on 4 vCPUs (Intel Xeon).", "Our DFT code, r²SCAN+rVV10 single point, 68 runs: from 6 s (32 atoms, 6 k-points) to 15 s (40 atoms, 4 k-points) on 16 vCPUs (AMD EPYC), summing to 11 min.", "Our DFT code, r²SCAN+rVV10 single point, 76 runs: from 11 s (24 atoms, 4 k-points) to 25 s (40 atoms, 3 k-points) on 4 vCPUs (AMD EPYC), summing to 20 min.", "Our DFT code, r²SCAN DFPT permittivity and Born charges with their ground state (8 atoms, 48 k-points, 192-point k-mesh for the field's response in a reduced basis, 320-point k-mesh for the sum of the electric susceptibility): 61 s on 16 vCPUs (AMD EPYC).", "phono3py and FourPhonon, phonon Boltzmann transport with three-phonon scattering and randomly sampled four-phonon processes, after a fit of force constants to given forces (8 atoms, 1,190 three-phonon q-points): 3.7 min on 16 vCPUs (Intel Xeon).", "Together these used 5.4 vCPU-hours."]}}